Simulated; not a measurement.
{"material": "amorphous TiZrO₄ on Si", "family": "amorphous insulators on silicon, germanium and other cubic channels", "design": {"channel": "Si", "host": "Ti", "guest": "Zr", "share": 0.5, "nitrogen": 0}, "what": "one periodic stack of amorphous TiZrO₄ and Si(001), with two interfaces", "formula": "Ti19Zr19O92Si88", "method": "A stack is periodic, with two abrupt interfaces on Si(001), and has no native oxide, interlayer, hydrogen or fixed charge. The insulator has just enough extra anions to take the electrons of the faces' cut bonds. The insulator was melted and quenched between the faces by the learned potential PET-MAD, with every mass set to 25 u, under restraints that keep the channel whole, its back bonds free of anions, the anions apart and the film unpolarised. Then r²SCAN relaxed it for up to about eight steps at one k-point, with the channel's inner planes held, and lined up the two sides by the potentials at their atoms. The insulator's edges are medians over 6 cells of the glass alone, which PET-MAD quenched and r²SCAN relaxed. They are from PBE0 with 1/ε∞ of exact exchange, in one snapshot of PET-MAD's zero-point and 300 K vibrations. The channel's edges are HSE06's at r²SCAN's lattice, with the valence edge raised as spin–orbit coupling raises r²SCAN's. The code is our DFT code, but for the channel's lattice and spin–orbit shift and the glass's ε∞, which are VASP's.", "check_against_measurements": {"summary": "This method failed its check, against internal photoemission from one group on 12 channels and photoemission from seven groups on silicon. Between channels, a change in the insulator's conduction edge over the channel's valence edge was 0.68 eV off (root mean square), where 0.5 was allowed and predicting no change gives 0.70. A change of insulator was 0.69 eV off for electrons, against 0.64, and 0.87 for holes, against 0.92. Without silica, both were about twice as far off as predicting no change. Against internal photoemission, the conduction edges of insulators other than silica lay 0.5 eV too low on silicon, on average, and 0.5 eV too high on germanium. Barriers for holes were 0.7 eV too high on average, and Al₂O₃'s and HfO₂'s on silicon 0.9 to 2.3 eV too high. Nine of the alloy channels weren't compared, SiGe among them. The channel's gap, which the barrier for electrons subtracts, is unchecked, as are the density, the permittivity and the bonds.", "properties": {}}, "caveats": ["The potential feels no long-range field, and it sets where the ions near the interface end up, and so the interface's dipole. Melting eight pairs again in r²SCAN moved their mean barriers by up to 0.7 eV, and the standard errors leave that out.", "A stack has a gap if r²SCAN gives it over 0.3 eV at its one k-point. The others are averaged in, and the mean is unsound if they are the majority.", "By our own rule, a cell is partly crystallised if its cations' strongest Bragg peak is over half a perfect crystal's. Glassy ones have 0.15 to 0.4 of it, and some lie between.", "The hybrid's gaps of these glasses can miss those of real films by about 2 eV either way. Silica's is 9.9 eV against a measured 8.9 (Afanas'ev and Stesmans, 2000)."], "against_photoemission": "This very pair wasn't compared. In the check's TiO₂ on Si, the barrier for holes is 1.13 eV above one group's measured value. In the check's ZrO₂ on Si, the insulator's conduction edge over the channel's valence edge is 0.57 eV below the median of 3 series of measurements (whose values span 1.0 eV), and the barrier for holes is 0.30 eV above the median of 3 series of measurements (whose values span 0.6 eV). This design may miss by another amount.", "this_stack": {"electron_barrier_ev": 0.607, "hole_barrier_ev": 3.312, "r2scan_gap_at_one_k_point_ev": 0.747}, "mean_of_all_stacks": {"electron_barrier_ev": 0.353, "hole_barrier_ev": 3.566, "percent_with_a_gap": 70.0}, "partly_crystallised": false, "strongest_bragg_peak_of_the_cations": 0.307, "mean_atom_of_the_channel_faces": {"bonds_to_insulator_anions": 2.0, "bonds_to_insulator_cations": 0.0, "bonds_along_the_face": 0.0, "share_with_under_four_bonds": 0.0}, "largest_force_left_ev_angstrom": 0.083, "quench_ps": 14.1, "structure_from_learned_potential": {"lattice_angstrom": [[10.88, 0.0, 0.0], [0.0, 10.88, 0.0], [0.0, 0.0, 30.548]], "sites_fractional": [["Si", 0.0255, 0.028, 0.4428], ["Si", 0.2299, 0.2315, 0.4415], ["Si", 0.986, 0.4873, 0.4441], ["Si", 0.2826, 0.7831, 0.4505], ["Si", 0.486, 0.992, 0.4416], ["Si", 0.7826, 0.2787, 0.4527], ["Si", 0.521, 0.5169, 0.4502], ["Si", 0.7332, 0.7219, 0.448], ["Si", 0.1239, 0.3769, 0.3994], ["Si", 0.371, 0.1234, 0.3975], ["Si", 0.1319, 0.8767, 0.403], ["Si", 0.3787, 0.6279, 0.4054], ["Si", 0.6294, 0.3739, 0.4056], ["Si", 0.8758, 0.1335, 0.4025], ["Si", 0.6291, 0.8718, 0.4031], ["Si", 0.874, 0.6245, 0.4006], ["Si", 0.9993, 0.2516, 0.3554], ["Si", 0.2485, 0.9978, 0.3546], ["Si", 0.0025, 0.7515, 0.3581], ["Si", 0.2528, 0.505, 0.358], ["Si", 0.5036, 0.2523, 0.3579], ["Si", 0.7514, 0.0019, 0.3585], ["Si", 0.5014, 0.7499, 0.3575], ["Si", 0.7479, 0.4981, 0.357], ["Si", 0.125, 0.125, 0.3116], ["Si", 0.375, 0.375, 0.3116], ["Si", 0.125, 0.625, 0.3116], ["Si", 0.375, 0.875, 0.3116], ["Si", 0.625, 0.125, 0.3116], ["Si", 0.875, 0.375, 0.3116], ["Si", 0.625, 0.625, 0.3116], ["Si", 0.875, 0.875, 0.3116], ["Si", 0.0, 0.0, 0.2671], ["Si", 0.25, 0.25, 0.2671], ["Si", 0.0, 0.5, 0.2671], ["Si", 0.25, 0.75, 0.2671], ["Si", 0.5, 0.0, 0.2671], ["Si", 0.75, 0.25, 0.2671], ["Si", 0.5, 0.5, 0.2671], ["Si", 0.75, 0.75, 0.2671], ["Si", 0.125, 0.375, 0.2226], ["Si", 0.375, 0.125, 0.2226], ["Si", 0.125, 0.875, 0.2226], ["Si", 0.375, 0.625, 0.2226], ["Si", 0.625, 0.375, 0.2226], ["Si", 0.875, 0.125, 0.2226], ["Si", 0.625, 0.875, 0.2226], ["Si", 0.875, 0.625, 0.2226], ["Si", 0.0, 0.25, 0.1781], ["Si", 0.25, 0.0, 0.1781], ["Si", 0.0, 0.75, 0.1781], ["Si", 0.25, 0.5, 0.1781], ["Si", 0.5, 0.25, 0.1781], ["Si", 0.75, 0.0, 0.1781], ["Si", 0.5, 0.75, 0.1781], ["Si", 0.75, 0.5, 0.1781], ["Si", 0.125, 0.125, 0.1336], ["Si", 0.375, 0.375, 0.1336], ["Si", 0.125, 0.625, 0.1336], ["Si", 0.375, 0.875, 0.1336], ["Si", 0.625, 0.125, 0.1336], ["Si", 0.875, 0.375, 0.1336], ["Si", 0.625, 0.625, 0.1336], ["Si", 0.875, 0.875, 0.1336], ["Si", 0.0018, 0.9931, 0.0901], ["Si", 0.2495, 0.2536, 0.0886], ["Si", 0.9963, 0.5019, 0.0892], ["Si", 0.2517, 0.7489, 0.0878], ["Si", 0.5031, 0.9936, 0.0879], ["Si", 0.7483, 0.2515, 0.0903], ["Si", 0.4932, 0.5011, 0.0891], ["Si", 0.7476, 0.7537, 0.0861], ["Si", 0.1185, 0.3788, 0.0444], ["Si", 0.3745, 0.1201, 0.0471], ["Si", 0.126, 0.8721, 0.0433], ["Si", 0.3662, 0.6173, 0.0412], ["Si", 0.6161, 0.3717, 0.047], ["Si", 0.8685, 0.1151, 0.0496], ["Si", 0.6203, 0.8723, 0.0369], ["Si", 0.8732, 0.6233, 0.043], ["Si", 0.0076, 0.225, 0.0087], ["Si", 0.2266, 0.0275, 0.002], ["Si", 0.0211, 0.726, 0.9994], ["Si", 0.2189, 0.5124, 0.9947], ["Si", 0.5166, 0.2212, 0.0031], ["Si", 0.735, 0.0262, 0.997], ["Si", 0.5057, 0.7192, 0.9945], ["Si", 0.7173, 0.5169, 0.0043], ["O", 0.0558, 0.5653, 0.4828], ["O", 0.0945, 0.3388, 0.7991], ["O", 0.5361, 0.7606, 0.5506], ["Zr", 0.9707, 0.7085, 0.6118], ["O", 0.319, 0.3787, 0.844], ["O", 0.289, 0.729, 0.5912], ["O", 0.0413, 0.7912, 0.5558], ["O", 0.4834, 0.8863, 0.8709], ["Zr", 0.1339, 0.7127, 0.8494], ["O", 0.7349, 0.575, 0.5656], ["O", 0.3866, 0.2354, 0.7722], ["O", 0.2459, 0.7488, 0.5015], ["Ti", 0.71, 0.6881, 0.8553], ["O", 0.5719, 0.8739, 0.7775], ["Zr", 0.9002, 0.3387, 0.7536], ["O", 0.8867, 0.3864, 0.4629], ["O", 0.4531, 0.1599, 0.6376], ["O", 0.1208, 0.6229, 0.9818], ["O", 0.5794, 0.3724, 0.804], ["O", 0.8614, 0.3601, 0.8186], ["O", 0.3486, 0.0062, 0.8014], ["O", 0.5052, 0.3563, 0.6932], ["O", 0.3898, 0.8895, 0.4679], ["O", 0.9205, 0.0769, 0.6692], ["O", 0.0075, 0.863, 0.8669], ["Zr", 0.4556, 0.4976, 0.8243], ["O", 0.8011, 0.0069, 0.9493], ["Zr", 0.3754, 0.8474, 0.5451], ["O", 0.1201, 0.0667, 0.8295], ["O", 0.2798, 0.9599, 0.5913], ["O", 0.8167, 0.8003, 0.5908], ["Ti", 0.3337, 0.662, 0.7268], ["O", 0.7684, 0.8055, 0.8929], ["O", 0.2834, 0.1707, 0.8814], ["O", 0.6237, 0.6239, 0.4604], ["O", 0.5086, 0.0877, 0.721], ["O", 0.8738, 0.7078, 0.7216], ["Zr", 0.629, 0.1126, 0.5341], ["Ti", 0.7575, 0.5805, 0.6973], ["O", 0.4937, 0.2459, 0.5603], ["Ti", 0.9162, 0.1797, 0.9109], ["O", 0.7409, 0.2267, 0.4997], ["O", 0.7555, 0.2663, 0.8936], ["Ti", 0.3656, 0.1192, 0.5867], ["O", 0.3088, 0.6362, 0.8525], ["O", 0.8172, 0.9634, 0.7724], ["O", 0.0909, 0.7758, 0.6584], ["Zr", 0.5856, 0.0246, 0.6606], ["O", 0.6199, 0.6228, 0.9885], ["Ti", 0.5026, 0.9676, 0.8197], ["O", 0.9281, 0.251, 0.9644], ["O", 0.5181, 0.422, 0.8939], ["Zr", 0.1849, 0.0105, 0.893], ["O", 0.4625, 0.013, 0.5489], ["Ti", 0.0544, 0.3827, 0.6579], ["O", 0.8778, 0.575, 0.6474], ["O", 0.2613, 0.2333, 0.5717], ["Zr", 0.355, 0.332, 0.9095], ["Ti", 0.0849, 0.0974, 0.7007], ["O", 0.0259, 0.2861, 0.8871], ["O", 0.9623, 0.7927, 0.9562], ["Zr", 0.7381, 0.1963, 0.8299], ["O", 0.7247, 0.9538, 0.5316], ["Zr", 0.9013, 0.9356, 0.5446], ["O", 0.0066, 0.4261, 0.7118], ["Zr", 0.2861, 0.8463, 0.6476], ["O", 0.7481, 0.4445, 0.9592], ["Ti", 0.8265, 0.1674, 0.623], ["O", 0.0429, 0.5592, 0.8596], ["O", 0.1295, 0.1287, 0.4576], ["Zr", 0.9839, 0.9617, 0.8039], ["Ti", 0.4061, 0.7485, 0.8873], ["O", 0.5819, 0.1084, 0.8321], ["Ti", 0.6863, 0.4183, 0.9055], ["O", 0.2627, 0.4458, 0.9494], ["O", 0.5414, 0.6536, 0.8566], ["O", 0.018, 0.0437, 0.9201], ["O", 0.1778, 0.6257, 0.736], ["O", 0.9693, 0.9715, 0.4868], ["Ti", 0.3006, 0.5647, 0.6139], ["O", 0.4514, 0.2612, 0.9581], ["O", 0.1913, 0.1343, 0.7481], ["Zr", 0.3586, 0.3704, 0.5368], ["O", 0.868, 0.084, 0.8517], ["O", 0.5551, 0.0822, 0.4744], ["Ti", 0.0095, 0.4002, 0.8446], ["O", 0.2448, 0.5242, 0.5514], ["O", 0.6807, 0.0763, 0.6055], ["O", 0.6425, 0.6884, 0.717], ["O", 0.9143, 0.3327, 0.627], ["O", 0.444, 0.7342, 0.9458], ["Zr", 0.0481, 0.7573, 0.725], ["Ti", 0.7873, 0.4634, 0.6079], ["O", 0.7371, 0.2081, 0.7623], ["O", 0.0378, 0.9407, 0.7359], ["O", 0.7614, 0.4495, 0.7321], ["O", 0.42, 0.5734, 0.7671], ["O", 0.3488, 0.653, 0.6661], ["Ti", 0.8107, 0.0753, 0.7188], ["O", 0.9553, 0.1628, 0.7441], ["Ti", 0.7114, 0.8139, 0.7503], ["O", 0.074, 0.7851, 0.794], ["Zr", 0.3387, 0.0254, 0.7345], ["O", 0.7107, 0.3087, 0.5978], ["O", 0.4719, 0.4673, 0.4964], ["O", 0.7604, 0.7254, 0.8021], ["Zr", 0.543, 0.3326, 0.6301], ["O", 0.7603, 0.5353, 0.8741], ["O", 0.7155, 0.9356, 0.6999], ["O", 0.6679, 0.4889, 0.6484], ["O", 0.1696, 0.4959, 0.6384], ["Zr", 0.2425, 0.2153, 0.8109], ["O", 0.789, 0.7488, 0.4971], ["O", 0.125, 0.1377, 0.9971], ["Zr", 0.5509, 0.272, 0.7461], ["O", 0.4609, 0.8968, 0.6516], ["O", 0.3156, 0.8332, 0.7246], ["Ti", 0.8962, 0.8915, 0.9154], ["O", 0.2658, 0.9935, 0.9528], ["O", 0.2453, 0.8332, 0.8856], ["Ti", 0.7013, 0.7328, 0.5496], ["O", 0.4233, 0.4517, 0.6024], ["O", 0.7143, 0.1762, 0.6803], ["O", 0.0105, 0.5669, 0.5731], ["O", 0.913, 0.0879, 0.5807], ["O", 0.6285, 0.1292, 0.9892], ["O", 0.2224, 0.009, 0.6786], ["O", 0.1193, 0.2362, 0.6687], ["Ti", 0.1161, 0.6312, 0.5326], ["O", 0.2894, 0.2961, 0.4833]]}, "structure_after_r2scan": {"lattice_angstrom": [[10.88, 0.0, 0.0], [0.0, 10.88, 0.0], [0.0, 0.0, 30.548]], "sites_fractional": [["Si", 0.0312, 0.0295, 0.4412], ["Si", 0.2346, 0.2312, 0.4403], ["Si", 0.9904, 0.4869, 0.4433], ["Si", 0.2879, 0.7842, 0.4487], ["Si", 0.4906, 0.9927, 0.4398], ["Si", 0.7874, 0.2798, 0.4507], ["Si", 0.5279, 0.5194, 0.4481], ["Si", 0.7379, 0.7233, 0.4468], ["Si", 0.1282, 0.3773, 0.3993], ["Si", 0.3746, 0.1238, 0.3967], ["Si", 0.1354, 0.8769, 0.4025], ["Si", 0.3819, 0.6282, 0.4049], ["Si", 0.6335, 0.3745, 0.405], ["Si", 0.8795, 0.1337, 0.4021], ["Si", 0.6339, 0.8727, 0.4026], ["Si", 0.8787, 0.6252, 0.4005], ["Si", 0.0014, 0.2533, 0.3551], ["Si", 0.2504, 0.9992, 0.354], ["Si", 0.0047, 0.7527, 0.3574], ["Si", 0.2545, 0.506, 0.3574], ["Si", 0.5058, 0.2539, 0.3572], ["Si", 0.754, 0.0037, 0.3578], ["Si", 0.5036, 0.7514, 0.3571], ["Si", 0.7504, 0.4995, 0.3565], ["Si", 0.125, 0.125, 0.3116], ["Si", 0.375, 0.375, 0.3116], ["Si", 0.125, 0.625, 0.3116], ["Si", 0.375, 0.875, 0.3116], ["Si", 0.625, 0.125, 0.3116], ["Si", 0.875, 0.375, 0.3116], ["Si", 0.625, 0.625, 0.3116], ["Si", 0.875, 0.875, 0.3116], ["Si", 0.0, 0.0, 0.2671], ["Si", 0.25, 0.25, 0.2671], ["Si", 0.0, 0.5, 0.2671], ["Si", 0.25, 0.75, 0.2671], ["Si", 0.5, 0.0, 0.2671], ["Si", 0.75, 0.25, 0.2671], ["Si", 0.5, 0.5, 0.2671], ["Si", 0.75, 0.75, 0.2671], ["Si", 0.125, 0.375, 0.2226], ["Si", 0.375, 0.125, 0.2226], ["Si", 0.125, 0.875, 0.2226], ["Si", 0.375, 0.625, 0.2226], ["Si", 0.625, 0.375, 0.2226], ["Si", 0.875, 0.125, 0.2226], ["Si", 0.625, 0.875, 0.2226], ["Si", 0.875, 0.625, 0.2226], ["Si", 0.0, 0.25, 0.1781], ["Si", 0.25, 0.0, 0.1781], ["Si", 0.0, 0.75, 0.1781], ["Si", 0.25, 0.5, 0.1781], ["Si", 0.5, 0.25, 0.1781], ["Si", 0.75, 0.0, 0.1781], ["Si", 0.5, 0.75, 0.1781], ["Si", 0.75, 0.5, 0.1781], ["Si", 0.125, 0.125, 0.1336], ["Si", 0.375, 0.375, 0.1336], ["Si", 0.125, 0.625, 0.1336], ["Si", 0.375, 0.875, 0.1336], ["Si", 0.625, 0.125, 0.1336], ["Si", 0.875, 0.375, 0.1336], ["Si", 0.625, 0.625, 0.1336], ["Si", 0.875, 0.875, 0.1336], ["Si", 0.0002, 0.9951, 0.0899], ["Si", 0.2491, 0.2531, 0.0885], ["Si", 0.9954, 0.5027, 0.0891], ["Si", 0.2512, 0.7498, 0.0876], ["Si", 0.5011, 0.9947, 0.0881], ["Si", 0.7482, 0.252, 0.0901], ["Si", 0.4937, 0.5015, 0.0886], ["Si", 0.7467, 0.7533, 0.0863], ["Si", 0.1171, 0.3781, 0.0446], ["Si", 0.3732, 0.1201, 0.0461], ["Si", 0.124, 0.8736, 0.0432], ["Si", 0.3671, 0.6198, 0.0405], ["Si", 0.6167, 0.3718, 0.0461], ["Si", 0.8684, 0.1175, 0.0486], ["Si", 0.6172, 0.8716, 0.0377], ["Si", 0.8714, 0.624, 0.0422], ["Si", 0.0065, 0.2271, 0.0069], ["Si", 0.2229, 0.0279, 0.0014], ["Si", 0.0218, 0.7261, 0.9997], ["Si", 0.2188, 0.5133, 0.9967], ["Si", 0.5191, 0.2195, 0.003], ["Si", 0.7322, 0.023, 0.9991], ["Si", 0.5058, 0.7216, 0.9931], ["Si", 0.7154, 0.5184, 0.0034], ["O", 0.061, 0.563, 0.4832], ["O", 0.11, 0.3396, 0.7936], ["O", 0.5442, 0.7607, 0.5511], ["Zr", 0.9819, 0.7126, 0.6105], ["O", 0.3003, 0.3863, 0.848], ["O", 0.2986, 0.7282, 0.5892], ["O", 0.0471, 0.792, 0.5542], ["O", 0.5104, 0.8809, 0.8631], ["Zr", 0.1427, 0.7225, 0.8494], ["O", 0.747, 0.5685, 0.564], ["O", 0.4039, 0.3026, 0.7798], ["O", 0.2525, 0.7481, 0.5002], ["Ti", 0.7083, 0.6948, 0.8526], ["O", 0.5646, 0.8862, 0.7674], ["Zr", 0.9318, 0.3433, 0.7538], ["O", 0.8906, 0.3874, 0.4623], ["O", 0.4598, 0.1672, 0.6376], ["O", 0.1221, 0.6236, 0.9824], ["O", 0.6114, 0.3752, 0.8084], ["O", 0.889, 0.3765, 0.8184], ["O", 0.3676, 0.0303, 0.7977], ["O", 0.5205, 0.3652, 0.6935], ["O", 0.3953, 0.8899, 0.4668], ["O", 0.9275, 0.0878, 0.67], ["O", 0.0235, 0.8765, 0.8674], ["Zr", 0.4514, 0.4775, 0.8228], ["O", 0.7993, 0.9888, 0.9526], ["Zr", 0.3855, 0.8473, 0.5429], ["O", 0.1316, 0.0723, 0.8253], ["O", 0.3017, 0.9561, 0.5937], ["O", 0.8221, 0.7964, 0.5881], ["Ti", 0.3304, 0.6473, 0.7263], ["O", 0.7801, 0.8109, 0.8875], ["O", 0.2943, 0.1675, 0.8788], ["O", 0.6279, 0.6277, 0.4608], ["O", 0.5109, 0.1091, 0.7235], ["O", 0.8899, 0.7203, 0.7181], ["Zr", 0.634, 0.1139, 0.5317], ["Ti", 0.7793, 0.5887, 0.6958], ["O", 0.5033, 0.2458, 0.5597], ["Ti", 0.9273, 0.1947, 0.9066], ["O", 0.7456, 0.227, 0.4979], ["O", 0.764, 0.2812, 0.8917], ["Ti", 0.3766, 0.1222, 0.5859], ["O", 0.3141, 0.6407, 0.852], ["O", 0.8257, 0.9686, 0.7686], ["O", 0.1041, 0.7766, 0.657], ["Zr", 0.592, 0.0373, 0.6625], ["O", 0.6184, 0.6232, 0.986], ["Ti", 0.5183, 0.9761, 0.8148], ["O", 0.9313, 0.2579, 0.9617], ["O", 0.5132, 0.4187, 0.8917], ["Zr", 0.1867, 0.0146, 0.8917], ["O", 0.4677, 0.0146, 0.5467], ["Ti", 0.0754, 0.3675, 0.652], ["O", 0.8906, 0.5776, 0.6451], ["O", 0.2707, 0.2324, 0.5702], ["Zr", 0.3511, 0.3318, 0.9116], ["Ti", 0.1045, 0.1004, 0.7025], ["O", 0.0505, 0.2911, 0.8858], ["O", 0.9699, 0.7898, 0.9543], ["Zr", 0.7442, 0.2266, 0.8272], ["O", 0.7292, 0.9563, 0.53], ["Zr", 0.9042, 0.9339, 0.5419], ["O", 0.0308, 0.4105, 0.7055], ["Zr", 0.2903, 0.8392, 0.647], ["O", 0.7457, 0.4488, 0.9572], ["Ti", 0.8331, 0.1672, 0.6218], ["O", 0.0568, 0.5652, 0.858], ["O", 0.1345, 0.1293, 0.4575], ["Zr", 0.9898, 0.9726, 0.8038], ["Ti", 0.4189, 0.751, 0.8834], ["O", 0.6022, 0.1163, 0.8226], ["Ti", 0.6842, 0.4282, 0.9037], ["O", 0.2631, 0.4468, 0.9513], ["O", 0.5434, 0.6461, 0.8543], ["O", 0.0125, 0.0519, 0.9179], ["O", 0.1747, 0.6102, 0.7343], ["O", 0.9742, 0.9724, 0.4854], ["Ti", 0.3153, 0.5624, 0.6111], ["O", 0.4515, 0.2598, 0.9581], ["O", 0.228, 0.1422, 0.7432], ["Zr", 0.3708, 0.3699, 0.5341], ["O", 0.8791, 0.1081, 0.8461], ["O", 0.5578, 0.0847, 0.4727], ["Ti", 0.04, 0.4057, 0.843], ["O", 0.2589, 0.5232, 0.5494], ["O", 0.6841, 0.0741, 0.6059], ["O", 0.6577, 0.6961, 0.7121], ["O", 0.9276, 0.3307, 0.6232], ["O", 0.4504, 0.7421, 0.9431], ["Zr", 0.0662, 0.7637, 0.726], ["Ti", 0.8013, 0.4611, 0.6072], ["O", 0.76, 0.2264, 0.7588], ["O", 0.0551, 0.9484, 0.7372], ["O", 0.7984, 0.4667, 0.7328], ["O", 0.4232, 0.5705, 0.7673], ["O", 0.3563, 0.6538, 0.6647], ["Ti", 0.8222, 0.0853, 0.719], ["O", 0.9747, 0.1621, 0.7455], ["Ti", 0.7151, 0.8217, 0.7464], ["O", 0.0746, 0.7865, 0.7939], ["Zr", 0.3561, 0.0022, 0.7296], ["O", 0.7207, 0.3071, 0.5971], ["O", 0.4814, 0.4668, 0.4946], ["O", 0.753, 0.7362, 0.7985], ["Zr", 0.5564, 0.3362, 0.6302], ["O", 0.761, 0.5454, 0.873], ["O", 0.7235, 0.9463, 0.6977], ["O", 0.6846, 0.4875, 0.6482], ["O", 0.1943, 0.4803, 0.6359], ["Zr", 0.2591, 0.2176, 0.8091], ["O", 0.7962, 0.7505, 0.4963], ["O", 0.124, 0.1402, 0.9943], ["Zr", 0.5621, 0.281, 0.7464], ["O", 0.4496, 0.9184, 0.6713], ["O", 0.2939, 0.815, 0.7281], ["Ti", 0.9004, 0.8947, 0.9165], ["O", 0.258, 0.9905, 0.9517], ["O", 0.2655, 0.8493, 0.8782], ["Ti", 0.7097, 0.7255, 0.5483], ["O", 0.4414, 0.4551, 0.6003], ["O", 0.7172, 0.1818, 0.6788], ["O", 0.0323, 0.5691, 0.5751], ["O", 0.9161, 0.0839, 0.5803], ["O", 0.6306, 0.1285, 0.9873], ["O", 0.2236, 0.9973, 0.6786], ["O", 0.1388, 0.2205, 0.6613], ["Ti", 0.1285, 0.6312, 0.5313], ["O", 0.2968, 0.2955, 0.4821]]}, "definitions": "The barrier for holes is the channel's valence edge less the insulator's, and that for electrons is the insulator's conduction edge less the channel's. By our own rule, the glass's valence edge passes over one filled level for every 20 anions, which in oxides usually puts it 0.2 to 0.7 eV under the highest, and with nitrogen can put it further. Its conduction edge passes over up to as many empty levels that are spread over fewer than ten atoms.", "run_times": ["r²SCAN and HSE06 on the channel's crystal in our DFT code (8 atoms): 26 s on 16 vCPUs (Intel Xeon).", "melt, quench and vibrations of the glass with PET-MAD, 6 runs (102 atoms): 2,194 to 2,391 s each on 4 vCPUs (AMD EPYC).", "r²SCAN relaxation of the glass in our DFT code, 6 runs (102 atoms): 197 to 499 s each on 16 vCPUs (AMD EPYC, Intel Xeon).", "levels of the glass in our DFT code, once with HSE06 and twice with dielectric-dependent PBE0, 6 runs (102 atoms): 235 to 351 s each on 16 vCPUs (AMD EPYC, Intel Xeon).", "melt and quench of the insulator on the channel with PET-MAD, 10 runs (218 atoms): 536 to 1,252 s each on 16 vCPUs (AMD EPYC, Intel Xeon).", "r²SCAN relaxation of the stack in our DFT code, 10 runs (218 atoms): 169 to 551 s each on 16 vCPUs (AMD EPYC, Intel Xeon)."]}